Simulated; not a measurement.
{"formula": "Cu8Ga", "space_group": "I4/mmm", "property": "plasma frequency and Fermi velocity", "method": {"name": "r²SCAN", "program": "The DFT code and BoltzTraP2 26.3.1", "known_error": "In our tests on 28 metals, its plasma frequencies missed the measured ones by 13% in the median and were mostly too high, most of all in the magnets Fe and FeSn, at 1.7 and 2.6 times the measured."}, "notes": ["BoltzTraP2 interpolated the bands from 3458 irreducible k-points. The sums over the Fermi surface are at 300 K, without spin–orbit coupling. The plasma frequency is Drude's, unscreened. All electrons are taken to have one mean free path λ, which isn't calculated. Correlations that make electrons heavier are left out."], "structure": {"cell": {"a": 7.636, "c": 3.628}, "sites": [["Cu", "8h", 0.332, 0.332, 0], ["Cu", "8i", 0.3352, 0, 0], ["Ga", "2a", 0, 0, 0]], "relaxed_in": "r²SCAN", "starting_structure": "a calculated one from the Alexandria database"}, "values": {"plasma_frequency_eV": 8.04, "rms_fermi_velocity_1e5_m_per_s": 10.1, "resistivity_times_mean_free_path_1e-16_ohm_m2": 7.93, "lowest_plasma_frequency_eV": 7.9, "highest_plasma_frequency_eV": 8.33, "resistivity_times_mean_free_path_along_best_axis_1e-16_ohm_m2": 7.3, "resistivity_times_mean_free_path_along_worst_axis_1e-16_ohm_m2": 8.29}, "ground_state": {"method": "r²SCAN", "program": "dft", "energy_above_hull_meV_per_atom": 5, "magnetic_order": "none"}, "notes_on_the_results": {"notes": ["The plasma frequency is 7.90 eV in the ab plane and 8.33 along c, with a root mean square of 8.04. On their own k-mesh, these sums have 0.29 states per eV and atom at the Fermi level.", "The resistivity times λ is 8.29 × 10⁻¹⁶ Ω m² in the ab plane and 7.30 along c, with a harmonic mean of 7.93."]}, "run_times": {"this_property": ["r²SCAN single point with band energies (9 atoms, 375 k-points, bands at 78 k-points): 15 s on 4 vCPUs (AMD EPYC).", "r²SCAN single point with band energies, 12 runs (9 atoms, 375 k-points): from 11 s (bands at 210 k-points) to 17 s (bands at 864 k-points) on 16 vCPUs (AMD EPYC), summing to 2.9 min.", "BoltzTraP2, band interpolation and Boltzmann transport, 4 runs (9 atoms, 6 bands): from 15 s (78 irreducible k-points) to 26 s (1,170 irreducible k-points) on 4 vCPUs (AMD EPYC), summing to 76 s.", "BoltzTraP2, band interpolation and Boltzmann transport (9 atoms, 6 bands, 3,458 irreducible k-points): 60 s on 32 vCPUs (Intel Xeon).", "Together these used 85 vCPU-minutes."]}}